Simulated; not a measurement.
{"formula": "Nb3SBr7", "space_group": "P3m1", "property": "spin–orbit splittings at the band edges", "method": {"name": "r²SCAN with spin–orbit coupling", "program": "dft", "known_error": "In our tests on 11 semiconductors with no atom heavier than tellurium, r²SCAN's split-off energies were typically 5% under the measured ones (in Carrier and Wei, arXiv:cond-mat/0403409), while its gaps are usually too narrow, and its spin splittings have had only one test against measurement (Sakano et al., arXiv:1205.3005)."}, "notes": ["The bands, and so the gap, were made self-consistent with spin–orbit coupling, with no atom moved.", "Coordinates of k are in the reciprocal axes of the conventional cell."], "caution": "Some of these results are doubtful; see the notes after them.", "structure": {"cell": {"a": 7.114, "c": 6.32}, "sites": [["Nb", "3d", 0.1347, 0.8653, 0], ["S", "1a", 0, 0, 0.2729], ["Br", "1b", "1/3", "2/3", 0.7775], ["Br", "3d", 0.5017, 0.4983, 0.2283], ["Br", "3d", 0.8308, 0.1692, 0.7324]], "relaxed_in": "r²SCAN+rVV10", "starting_structure": "a calculated one from the Materials Project"}, "values": {"r²SCAN_gap_without_the_coupling_eV": 0.96, "r²SCAN_gap_with_the_coupling_eV": 0.96, "valence_top_at": "near k = (0.46, 0, 0)", "conduction_bottom_at": "near k = (0.46, 0, 0)", "valence_spin_splitting_meV": 3, "valence_spin_splitting_coefficient_α_eV_Å": "under 0.05", "conduction_spin_splitting_meV": 5, "conduction_spin_splitting_coefficient_α_eV_Å": 0.06}, "ground_state": {"method": "r²SCAN+rVV10", "program": "dft", "energy_above_hull_meV_per_atom": 0, "magnetic_order": "none"}, "notes_on_the_results": {"notes": ["r²SCAN's gap with the coupling, 0.96 eV, is well under HSE06's with spin–orbit coupling, 1.60, which can make the spin splittings many times too large.", "Without the coupling, neither edge is a threefold level that lies clear of the other bands, so no split-off energy is given.", "Spins at the valence edge: the band's two branches lie 2.8 meV apart. The edge lies 0.059 Å⁻¹ from M, where time reversal makes them meet, and under 1 meV higher than the band there. Near M they have no splitting that is linear in k, or one with a coefficient under 0.05 eV Å. The fit gives about 0.028, which is too small to be resolved here.", "Spins at the conduction edge: the band's two branches lie 4.5 meV apart. The edge lies 0.043 Å⁻¹ from M, where time reversal makes them meet, and 1.2 meV lower than the band there. Near M they part by 2αk, with a linear coefficient α of 0.06 eV Å roughly along [2 1 1] and next to nothing across it. The spins keep mostly to one axis, along [0 1 0]. Their component along it makes up 100% of their squared length, with each direction of k weighted by its splitting squared. The points that are equivalent to it, or nearly, have other axes, and over them all the share is 50%. Rashba's pattern makes up 53% of the spins' squared length, with the same weights.", "The remaining notes are on the crystal's structure and ground state.", "At its size, the gap in r²SCAN+rVV10 is typically 20 to 40% too narrow, by our tests, and can be under half the real one."]}, "run_times": {"this_property": ["r²SCAN single point, 2 runs (11 atoms): 9 s (48 k-points) and 15 s (162 k-points) on 4 vCPUs (AMD EPYC).", "r²SCAN single point with band energies (11 atoms, 5×5×5 k-mesh, bands at 75 k-points): 10 s on 16 vCPUs (AMD EPYC).", "r²SCAN single point with band energies (11 atoms, 5×5×5 k-mesh, bands at 29 k-points): 16 s on 4 vCPUs (AMD EPYC).", "r²SCAN+SOC single point with band energies (11 atoms, 80 k-points, with a search for the band edges over many further k-points): 29 s on 16 vCPUs (AMD EPYC).", "Together these used 13 vCPU-minutes."]}}